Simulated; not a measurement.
{"formula": "Sr3TaO6", "space_group": "P2_1/c", "property": "plasma frequency and Fermi velocity", "method": {"name": "r²SCAN", "program": "The DFT code and BoltzTraP2 26.3.1", "known_error": "In our tests on 28 metals, its plasma frequencies missed the measured ones by 13% in the median and were mostly too high, most of all in the magnets Fe and FeSn, at 1.7 and 2.6 times the measured."}, "notes": ["BoltzTraP2 interpolated the bands from 531 irreducible k-points. The sums over the Fermi surface are at 300 K, without spin–orbit coupling. The plasma frequency is Drude's, unscreened. All electrons are taken to have one mean free path λ, which isn't calculated. Correlations that make electrons heavier are left out.", "These are the figures of the magnetic order that is given, and can change much with that order.", "The remaining notes are on the crystal's structure and ground state.", "Without a U, r²SCAN can turn an insulating oxide or halide with moments into a metal.", "r²SCAN can give a metal moments that are too large, or that the real one lacks, and can choose the wrong order."], "caution": "The crystal's structure or ground state is in some doubt; see the notes after the results.", "values": {"plasma_frequency_eV": 0.57, "rms_fermi_velocity_1e5_m_per_s": 0.82, "resistivity_times_mean_free_path_1e-16_ohm_m2": 140, "lowest_plasma_frequency_eV": 0.44, "highest_plasma_frequency_eV": 0.7, "resistivity_times_mean_free_path_along_best_axis_1e-16_ohm_m2": 107, "resistivity_times_mean_free_path_along_worst_axis_1e-16_ohm_m2": 199, "spin_polarisation_of_current_percent": -100}, "structure": {"cell": {"a": 5.89, "b": 6.157, "c": 10.216, "beta": 124.61}, "sites": [["Sr", "2a", 0, 0, 0], ["Sr", "4e", 0.2226, 0.0535, 0.7415], ["Ta", "2d", 0.5, 0, 0.5], ["O", "4e", 0.1799, 0.1772, 0.4523], ["O", "4e", 0.2586, 0.7359, 0.4293], ["O", "4e", 0.392, 0.0537, 0.2793]], "relaxed_in": "r²SCAN", "starting_structure": "a calculated one from the Alexandria database"}, "ground_state": {"method": "r²SCAN", "program": "dft", "energy_above_hull_meV_per_atom": 83, "magnetic_order": "ferromagnetic", "kind_of_order_is_decided_in_this_method": false}, "notes_on_the_results": {"notes": ["The plasma frequency is 0.70 eV at 5° from the normal to the ab plane, 0.55 along b and 0.44 at 5° from a, with a root mean square of 0.57.", "The resistivity times λ is 107 × 10⁻¹⁶ Ω m² normal to the ab plane, 141 along b and 199 along a, with a harmonic mean of 140.", "The mean plasma frequency is 0.01 eV for the majority spin and 0.57 eV for the minority spin, which add in squares. In these sums the two spins have 0.00 and 0.28 states per eV and atom. With one relaxation time, the current's spin polarisation is 100%, in favour of the minority spin.", "The remaining notes are on the crystal's structure and ground state.", "The magnetic order is undecided, since the lowest states are too close to rank with confidence."]}, "run_times": {"this_property": ["r²SCAN single point with band energies, 5 runs (20 atoms, 294 k-points, spin-polarised): from 36 s (bands at 320 k-points) to 62 s (bands at 531 k-points) on 16 vCPUs (AMD EPYC), summing to 3.8 min.", "BoltzTraP2, band interpolation and Boltzmann transport, 3 runs (20 atoms): from 4 s (19 bands, 78 irreducible k-points) to 8 s (20 bands, 531 irreducible k-points) on 4 vCPUs, summing to 16 s.", "Together these used 62 vCPU-minutes."]}}